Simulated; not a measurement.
{"formula": "Li3YBi2Se6", "space_group": "C2/m", "property": "relaxed structure and formation energy", "method": {"name": "r²SCAN", "program": "dft", "known_error": "On compounds other than oxides and halides in our tests, it missed measured formation enthalpies by 0.06 eV per atom and volumes by 1.6% on average. Its competing phases and elements may have used any of our builds. Put on one zero, their energies agreed within 0.13 meV per atom in nine of ten, but about one magnetic run in fifty ended in another state."}, "notes": ["A learned potential took the relaxation's first steps, and DFT finished it. No distortion of lower symmetry was looked for, except any that an order of spins or orbitals brings, so the crystal may be unstable against one.", "The values with spin–orbit coupling rest on a further run, with no atom moved. All the others leave it out. In our tests on four compounds of Pb, formation energies lay 0.12 eV per atom below measured enthalpies on average without the coupling, and 0.03 below with it.", "The hull is built from a list of measured and predicted phases of these elements, in the same method. Most of those were relaxed by a learned potential and then loosely by DFT, which in a few left the potential's cell as it was.", "In our tests the cohesive energies of 22 transition metals missed by 0.4 eV per atom on average, and a compound carries its elements' errors in proportion.", "Without spin–orbit coupling, which lowers free atoms of Tl, Pb, Bi and Po, the cohesive energy is too high.", "A label such as Li1 counts that element's sites, in the structure's order.", "Our list of phases has no other structure of this formula, so none was compared.", "Without spin–orbit coupling, the gap in r²SCAN of a compound of Pb, Bi or Po can be far wider than the real one, as it is in PbTe and Bi₂Te₃.", "With spin–orbit coupling a gap in r²SCAN is usually too narrow, so it needn't be nearer the real one than the gap without."], "values": {"formation_energy_eV_per_atom": -1.196, "energy_above_hull_meV_per_atom": 4, "cohesive_energy_eV_per_atom": 3.58, "band_gap_eV": 2.04, "gap_is_direct": false, "least_direct_gap_eV": 2.31, "density_g_per_cm3": 5.77, "volume_Å3_per_atom": 24.01, "magnetic_order": "none", "formation_energy_with_spin_orbit_eV_per_atom": -1.143, "band_gap_with_spin_orbit_eV": 1.38, "least_direct_gap_with_spin_orbit_eV": 1.74, "dimensions_of_bonding": 3, "is_polar": false, "nearest_neighbours_Å": {"Li–Se": 2.79, "Y–Se": 2.88, "Bi–Se": 2.92}, "neighbours": {"Li1": "6 Se (4 at 2.84 and 2 at 2.88 Å) [LiSe₆ octahedron]", "Li2": "6 Se (2 at 2.79, 2 at 2.84 and 2 at 2.95 Å) [LiSe₆ octahedron, angles 83 to 95°]", "Y": "6 Se at 2.88 Å [YSe₆ octahedron]", "Bi": "6 Se (2 at 2.92, 2 at 2.93 and 2 at 2.95 Å) [BiSe₆ octahedron]", "Se1": "1 Y at 2.88 Å, 3 Li (1 at 2.88 and 2 at 2.95 Å) and 2 Bi at 2.92 Å", "Se2": "3 Li (1 at 2.79 and 2 at 2.84 Å), 1 Y at 2.88 Å and 2 Bi at 2.93 and 2.95 Å"}, "shortest_distances_of_other_pairs_Å": {"Li–Li": 3.96, "Li–Bi": 3.98}, "lowest_mixture_of_other_formulas": [{"formula": "LiBiSe2", "space_group": "R-3m", "share_of_atoms": 0.667, "formation_energy_eV_per_atom": -0.82, "structure_is_by_analogy": true}, {"formula": "LiYSe2", "space_group": "R-3m", "share_of_atoms": 0.333, "formation_energy_eV_per_atom": -1.961, "structure_is_from": "the Materials Project"}], "energy_above_that_mixture_meV_per_atom": 4}, "structure": {"cell": {"a": 7.114, "b": 12.345, "c": 6.974, "beta": 109.79}, "sites": [["Li", "2a", 0, 0, 0], ["Li", "4g", 0, 0.3211, 0], ["Y", "2d", 0, 0.5, 0.5], ["Bi", "4h", 0, 0.1652, 0.5], ["Se", "4i", 0.2579, 0, 0.7581], ["Se", "8j", 0.2492, 0.3366, 0.7582]], "relaxed_in": "r²SCAN", "before_relaxation": {"source": "a calculated one from the Alexandria database", "space_group": "C2/m", "cell": {"a": 7.14, "b": 12.397, "c": 6.987, "beta": 109.86}, "sites": [["Li", "2a", 0, 0, 0], ["Li", "4g", 0, 0.3211, 0], ["Y", "2d", 0, 0.5, 0.5], ["Bi", "4h", 0, 0.1652, 0.5], ["Se", "4i", 0.2592, 0, 0.7607], ["Se", "8j", 0.2496, 0.3367, 0.7599]]}}, "notes_on_the_results": {"notes": ["Through its 6 Se, each Li shares edges with 6 Li, 2 Y and 4 Bi, and corners with 2 Y and 4 Bi. Through its 6 Se, Y shares edges with 6 Li and 6 Bi, and corners with 6 Li. Through its 6 Se, Bi shares edges with 6 Li, 3 Y and 3 Bi, and corners with 6 Li.", "The formation energy is relative to bcc Li, hcp Y (ferromagnetic in r²SCAN, unlike the real metal; the moments lower that metal by about 40 meV per Y atom), rhombohedral Bi and trigonal Se.", "No moments survive from a start with parallel spins.", "The band gap is indirect, from the zone-boundary point k = (0, 1, 0) to a point near k = (0, 0, 0.25). The least direct gap lies at the zone-boundary point k = (0, 1, 0). Here k is in the reciprocal axes of the conventional cell."]}, "run_times": {"relaxation_and_ground_state": ["The learned potential PET-MAD, first guess at the structure, which DFT may not use (12 atoms): 13 s on 4 vCPUs (AMD EPYC).", "r²SCAN single point, 3 runs (12 atoms): from 10 s (3×3×3 k-mesh) to 26 s (135 k-points) on 4 vCPUs (Intel Xeon), summing to 56 s.", "r²SCAN relaxation (12 atoms, 36 k-points, 5 steps): 23 s on 4 vCPUs (Intel Xeon).", "r²SCAN single point with band energies (12 atoms, 36 k-points, bands at 66 k-points): 9 s on 16 vCPUs (Intel Xeon).", "r²SCAN single point with band energies (12 atoms, 36 k-points, bands at 16 k-points): 13 s on 4 vCPUs (Intel Xeon).", "r²SCAN+SOC single point with band energies, 2 runs (12 atoms, 3×3×3 k-mesh): 11 s (bands at 9 k-points) and 12 s (with a search for the band edges over many further k-points) on 16 vCPUs (Intel Xeon).", "Together these used 16 vCPU-minutes."]}}